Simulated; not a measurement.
{"formula": "Sr3Al3Ge2SbO14", "space_group": "P321", "property": "point defect", "of": {"defect": "Mn on Sb's site"}, "method": {"name": "HSE06 supercell at one k-point, with the atoms held where r²SCAN left them after a search in PBEsol, and corrected for its size", "program": "VASP 6.6.1, with our DFT code for the band gap and the permittivities, and pydefect 0.10.1 for the correction", "known_error": "Twelve levels of V to Ni in five semiconductors, none an oxide or halide, lay 0.2 eV too near the valence band on average and up to 0.75."}, "notes": ["Charges from +2 to −2 were calculated, in a supercell of 69 atoms whose images lie 9.7 Å apart. There, at one mean-value k-point, away from Γ, VASP relaxed 26 defect structures with PBEsol, and then, with r²SCAN, the best at each charge that the defect held. A relaxation stops, often at its first step in the second functional, once it is predicted to gain under 4 meV more in the first or 8 meV in the second, and that gain is counted. One that runs out of steps may have up to 50 meV left. The size correction (after Kumagai and Oba) uses a static permittivity of 9.5 to 12.5 by axis.", "Only the nearest neighbours are listed, so longer bonds may be left out.", "The remaining notes are on the crystal's structure and ground state.", "The gap in r²SCAN is typically 20 to 30% too narrow, by our tests."], "caution": "Some of these results are doubtful; see the notes after them.", "values": {"host_band_gap_eV": 5.47, "stable_charges": null, "transition_levels": [{"charges": "+2/+1", "above_valence_band_eV": null, "below_conduction_band_eV": null}, {"charges": "+1/0", "above_valence_band_eV": 0.67, "below_conduction_band_eV": 4.79}, {"charges": "0/-1", "above_valence_band_eV": 0.98, "below_conduction_band_eV": 4.49}, {"charges": "-1/-2", "above_valence_band_eV": 4.05, "below_conduction_band_eV": 1.42}]}, "structure": {"cell": {"a": 8.311, "c": 5.051}, "sites": [["Sr", "3e", 0.4259, 0, 0], ["Al", "3f", 0.7512, 0, 0.5], ["Ge", "2d", "1/3", "2/3", 0.4771], ["Sb", "1a", 0, 0, 0], ["O", "2d", "1/3", "2/3", 0.8167], ["O", "6g", 0.0968, 0.2195, 0.7633], ["O", "6g", 0.1586, 0.6998, 0.334]], "relaxed_in": "r²SCAN", "starting_structure": "a calculated one from the Materials Cloud three-dimensional crystals database, as copied in the data set Massive Atomic Diversity"}, "ground_state": {"method": "r²SCAN", "program": "our DFT code", "energy_above_hull_meV_per_atom": 0, "magnetic_order": "none"}, "notes_on_the_results": {"notes": ["VASP then ran HSE06 on five of the defect's structures and on the perfect cell, with the atoms held. Those are the states that were stable in r²SCAN or might become so, with any other spin that lay lowest in PBEsol but that neither of the two could hold, and the hybrid hasn't tested any other charge. The valence-band top is the perfect cell's highest level, moved by r²SCAN's step from its k-point to the true top, and the gap of 5.5 eV is HSE06's by our DFT code. These values leave out spin–orbit coupling, which hardly changes the ground state's gap.", "The study in r²SCAN has these doubts. At a charge of +2, but for the move of the valence-band top to HSE06's, holes are bound hardly more deeply than in the perfect crystal, if at all, and may lie on the host. So that charge isn't counted. Whether a charge more positive than +1 is stable isn't known, since that turns on an energy that this method can't give. The hybrid ran only on its structures, so a level beside a charge of +2 isn't settled here either.", "As the Fermi level rises through the gap, the defect's charge seems to go from +2 to +1, then 0, then −1, then −2. (+2/+1) isn't settled, and came out 0.28 eV above the valence-band top and 5.19 eV below the conduction-band bottom. (+1/0) lies 0.67 eV above the valence-band top and 4.79 eV below the conduction-band bottom. (0/−1) lies 0.98 eV above the valence-band top and 4.49 eV below the conduction-band bottom. (−1/−2) lies 4.05 eV above the valence-band top and 1.42 eV below the conduction-band bottom.", "Counting from the valence-band top, the study from r²SCAN's energies, in the same gap, has (+2/+1) at 0.57 eV; (+1/0) at 1.04 eV; (0/−1) at 1.49 eV; (−1/−2) at 4.60 eV. Not all of that study's levels are settled.", "At a charge of +2, with four unpaired electrons and 50% of the atoms' spin on one Mn, it has 6 O at 1.78 to 1.95 Å, where Sb had 6 O at 1.98 Å. At a charge of +1, with three unpaired electrons and 61% of the atoms' spin on one Mn, it has 6 O at 1.79 to 1.94 Å, where Sb had 6 O at 1.98 Å. At a charge of 0, with two unpaired electrons and 75% of the atoms' spin on one Mn, it has 6 O at 1.89 Å, where Sb had 6 O at 1.98 Å. At a charge of −1, with three unpaired electrons and 95% of the atoms' spin on one Mn, it has 6 O at 1.92 Å, where Sb had 6 O at 1.98 Å. At a charge of −2, with four unpaired electrons and 96% of the atoms' spin on one Mn, it has 6 O at 1.93 to 2.29 Å, where Sb had 6 O at 1.98 Å.", "At a charge of +1, HSE06 leaves a force of 1.4 eV/Å, net of any in the perfect cell, on an atom, so that state might gain up to some tenths of an eV by relaxing.", "Where Mn has a partly filled d or f shell, its levels are less sure, since its structures and spins come from semilocal functionals, and a hybrid too can misplace such a shell. That near the valence-band top, and at so high a charge, (+2/+1) may not lie in the gap at all, given the error of the correction for the cell's size.", "In r²SCAN another spin lay about as low at a charge of +2, +1 and 0. The hybrid may not have been run with that spin, so such a charge may be more stable than it seems here.", "HSE06 often makes so wide a gap too narrow, by a few tenths of an eV or, in the widest, by over 2 eV, so levels may lie further from one edge or both than is given, and one just inside the true gap may be missed."]}, "run_times": {"this_property": ["Our DFT code, r²SCAN single point (23 atoms, 36 k-points): 21 s on 4 vCPUs (Intel Xeon Platinum 8259CL).", "Our DFT code, HSE06 single point with band energies (23 atoms, 36 k-points, bands at 2 k-points): 74 s on 16 vCPUs (AMD EPYC).", "Our DFT code, r²SCAN single point with band energies (23 atoms, 72 k-points, bands at 4 k-points): 18 s on 4 vCPUs (AMD EPYC).", "Our DFT code, r²SCAN DFPT Γ-point phonons, permittivity and Born charges with their ground state (23 atoms, 36 k-points, further k-points of its own for the field's response): 71 s on 16 vCPUs (AMD EPYC).", "pydefect, finite-size charge corrections, 32 runs: 2 to 4 s each on 4 vCPUs, summing to 73 s.", "Its runs, timed or not, include those on the perfect crystal, and the semilocal search for the defect's structures."]}}